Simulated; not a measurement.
{"series": "Responses to fields and strains: Fluorite oxides with 4 Ti on cation sites, in a cell of 32 formula units, as a (001) film at -2% strain", "what_changes": "the host", "about": "These values are gathered from the members' own records, and the series may have further members that aren't given here. A pair of members is compared in the methods that have both. The methods disagree on it if two put it in opposite orders, each by more than any stated margin, and it's otherwise too close to tell if one is within that margin. Signs are counted likewise. A percentage is null where the mean size is within the margin. Agreement between methods doesn't show that they're right.", "quantities": [{"quantity": "the polar phase's static permittivity normal to the film", "methods_and_checks": ["DFT, for one domain at 0 K, from structures that the learned potential PET-MAD proposed. Each functional has its own relaxations. Against measurements, the static permittivity of stress-free cells in r²SCAN+rVV10 had errors of −31 to +145% (8 values) in HfO2 and its alloys and −11 to +27% (6 values) in ZrO2 and its alloys."], "members": [{"member": "Hf0.5Zr0.5O2", "r²SCAN+rVV10": 26.5, "r²SCAN": 28.5, "PBEsol": 27.0, "LDA": 24.7}, {"member": "HfO2", "r²SCAN+rVV10": 23.5, "r²SCAN": 24.8, "PBEsol": 24.2, "LDA": 22.4}, {"member": "ZrO2", "r²SCAN+rVV10": 30.3, "r²SCAN": 33.4, "PBEsol": 30.3, "LDA": 27.6}], "agreement": {"margin": 0.3, "all methods": {"on_each_member's_sign": {"agree": 3, "disagree": 0}, "on_each_pair's_order": {"agree": 3, "disagree": 0}}, "r²SCAN against r²SCAN+rVV10": {"on_each_member's_sign": {"agree": 3, "disagree": 0}, "on_each_pair's_order": {"agree": 3, "disagree": 0}, "mean_difference": 2.13, "mean_absolute_difference_as_percent_of_the_mean_size": 8.0, "mean_absolute_difference_in_changes_between_members_as_percent_of_their_mean_size": 26.5}, "PBEsol against r²SCAN+rVV10": {"on_each_member's_sign": {"agree": 3, "disagree": 0}, "on_each_pair's_order": {"agree": 3, "disagree": 0}, "mean_difference": 0.4, "mean_absolute_difference_as_percent_of_the_mean_size": 1.5, "mean_absolute_difference_in_changes_between_members_as_percent_of_their_mean_size": 10.3}, "LDA against r²SCAN+rVV10": {"on_each_member's_sign": {"agree": 3, "disagree": 0}, "on_each_pair's_order": {"agree": 3, "disagree": 0}, "mean_difference": -1.87, "mean_absolute_difference_as_percent_of_the_mean_size": 7.0, "mean_absolute_difference_in_changes_between_members_as_percent_of_their_mean_size": 23.5}}}, {"quantity": "the polar phase's e33, in C/m²", "methods_and_checks": ["DFT, for one domain at 0 K, from structures that the learned potential PET-MAD proposed. Each functional has its own relaxations. Signs are for an axis along the polarisation, as counted from the fluorite structure. This quantity wasn't checked against measurements in HfO2 or ZrO2."], "members": [{"member": "Hf0.5Zr0.5O2", "r²SCAN+rVV10": -0.89, "r²SCAN": -0.99, "PBEsol": -0.78, "LDA": -0.94}, {"member": "HfO2", "r²SCAN+rVV10": -0.72, "r²SCAN": -0.69, "PBEsol": -0.64, "LDA": -0.79}, {"member": "ZrO2", "r²SCAN+rVV10": -1.15, "r²SCAN": -1.44, "PBEsol": -0.97, "LDA": -1.15}], "agreement": {"margin": 0.015, "all methods": {"on_each_member's_sign": {"agree": 3, "disagree": 0}, "on_each_pair's_order": {"agree": 3, "disagree": 0}}, "r²SCAN against r²SCAN+rVV10": {"on_each_member's_sign": {"agree": 3, "disagree": 0}, "on_each_pair's_order": {"agree": 3, "disagree": 0}, "mean_difference": -0.12, "mean_absolute_difference_as_percent_of_the_mean_size": 15.2, "mean_absolute_difference_in_changes_between_members_as_percent_of_their_mean_size": 74.4}, "PBEsol against r²SCAN+rVV10": {"on_each_member's_sign": {"agree": 3, "disagree": 0}, "on_each_pair's_order": {"agree": 3, "disagree": 0}, "mean_difference": 0.123, "mean_absolute_difference_as_percent_of_the_mean_size": 13.4, "mean_absolute_difference_in_changes_between_members_as_percent_of_their_mean_size": 23.3}, "LDA against r²SCAN+rVV10": {"on_each_member's_sign": {"agree": 3, "disagree": 0}, "on_each_pair's_order": {"agree": 3, "disagree": 0}, "mean_difference": -0.04, "mean_absolute_difference_as_percent_of_the_mean_size": 4.3, "mean_absolute_difference_in_changes_between_members_as_percent_of_their_mean_size": 16.3}}}, {"quantity": "the polar phase's d33 with its plane clamped, in pm/V", "methods_and_checks": ["DFT, for one domain at 0 K, from structures that the learned potential PET-MAD proposed. Each functional has its own relaxations. Signs are for an axis along the polarisation, as counted from the fluorite structure. This quantity wasn't checked against measurements in HfO2 or ZrO2."], "members": [{"member": "Hf0.5Zr0.5O2", "r²SCAN+rVV10": -2.18, "r²SCAN": -2.47, "PBEsol": -1.98, "LDA": -2.26}, {"member": "HfO2", "r²SCAN+rVV10": -1.67, "r²SCAN": -1.63, "PBEsol": -1.55, "LDA": -1.82}, {"member": "ZrO2", "r²SCAN+rVV10": -2.98, "r²SCAN": -3.91, "PBEsol": -2.54, "LDA": -2.85}], "agreement": {"margin": 0.05, "all methods": {"on_each_member's_sign": {"agree": 3, "disagree": 0}, "on_each_pair's_order": {"agree": 3, "disagree": 0}}, "r²SCAN against r²SCAN+rVV10": {"on_each_member's_sign": {"agree": 3, "disagree": 0}, "on_each_pair's_order": {"agree": 3, "disagree": 0}, "mean_difference": -0.393, "mean_absolute_difference_as_percent_of_the_mean_size": 18.4, "mean_absolute_difference_in_changes_between_members_as_percent_of_their_mean_size": 74.0}, "PBEsol against r²SCAN+rVV10": {"on_each_member's_sign": {"agree": 3, "disagree": 0}, "on_each_pair's_order": {"agree": 3, "disagree": 0}, "mean_difference": 0.253, "mean_absolute_difference_as_percent_of_the_mean_size": 11.1, "mean_absolute_difference_in_changes_between_members_as_percent_of_their_mean_size": 24.4}, "LDA against r²SCAN+rVV10": {"on_each_member's_sign": {"agree": 3, "disagree": 0}, "on_each_pair's_order": {"agree": 3, "disagree": 0}, "mean_difference": -0.0333, "mean_absolute_difference_as_percent_of_the_mean_size": 5.3, "mean_absolute_difference_in_changes_between_members_as_percent_of_their_mean_size": 21.4}}}, {"quantity": "the tetragonal phase's static permittivity normal to the film, with its fourfold axis along the film's normal", "methods_and_checks": ["DFT, for one domain at 0 K, from structures that the learned potential PET-MAD proposed. Each functional has its own relaxations. Against measurements, the static permittivity of stress-free cells in r²SCAN+rVV10 had errors of −31 to +145% (8 values) in HfO2 and its alloys and −11 to +27% (6 values) in ZrO2 and its alloys."], "members": [{"member": "Hf0.5Zr0.5O2", "note": "In every method the tetragonal cell has distorted with the cell's own period, and only 29 to 39% of the Hf and Zr that could have eight bonds keep them. That can halve its permittivity.", "r²SCAN+rVV10": 19.7, "r²SCAN": 19.6, "PBEsol": 21.1, "LDA": 20.8}, {"member": "HfO2", "note": "In every method the tetragonal cell has distorted with the cell's own period, and only 29 to 39% of the Hf and Zr that could have eight bonds keep them. That can halve its permittivity.", "r²SCAN+rVV10": 18.7, "PBEsol": 20.0, "LDA": 19.8}], "agreement": {"margin": 0.2, "all methods": {"on_each_member's_sign": {"agree": 2, "disagree": 0}, "on_each_pair's_order": {"agree": 1, "disagree": 0}}, "PBEsol against r²SCAN+rVV10": {"on_each_member's_sign": {"agree": 2, "disagree": 0}, "on_each_pair's_order": {"agree": 1, "disagree": 0}, "mean_difference": 1.35, "mean_absolute_difference_as_percent_of_the_mean_size": 7.0, "mean_absolute_difference_in_changes_between_members_as_percent_of_their_mean_size": 10.0}, "LDA against r²SCAN+rVV10": {"on_each_member's_sign": {"agree": 2, "disagree": 0}, "on_each_pair's_order": {"agree": 1, "disagree": 0}, "mean_difference": 1.1, "mean_absolute_difference_as_percent_of_the_mean_size": 5.7, "mean_absolute_difference_in_changes_between_members_as_percent_of_their_mean_size": 0.0}}}, {"quantity": "the monoclinic phase's static permittivity normal to the film, with its long axis (when stress-free) along the film's normal and its twofold axis in the film's plane", "methods_and_checks": ["DFT, for one domain at 0 K, from structures that the learned potential PET-MAD proposed. Each functional has its own relaxations. Against measurements, the static permittivity of stress-free cells in r²SCAN+rVV10 had errors of −31 to +145% (8 values) in HfO2 and its alloys and −11 to +27% (6 values) in ZrO2 and its alloys."], "members": [{"member": "Hf0.5Zr0.5O2", "r²SCAN+rVV10": 16.3, "r²SCAN": 16.6, "PBEsol": 16.8, "LDA": 15.9}, {"member": "HfO2", "r²SCAN+rVV10": 15.5, "r²SCAN": 15.9, "PBEsol": 16.1, "LDA": 15.3}, {"member": "ZrO2", "r²SCAN+rVV10": 17.2, "r²SCAN": 17.5, "PBEsol": 17.5, "LDA": 16.6}], "agreement": {"margin": 0.2, "all methods": {"on_each_member's_sign": {"agree": 3, "disagree": 0}, "on_each_pair's_order": {"agree": 3, "disagree": 0}}, "r²SCAN against r²SCAN+rVV10": {"on_each_member's_sign": {"agree": 3, "disagree": 0}, "on_each_pair's_order": {"agree": 3, "disagree": 0}, "mean_difference": 0.333, "mean_absolute_difference_as_percent_of_the_mean_size": 2.0, "mean_absolute_difference_in_changes_between_members_as_percent_of_their_mean_size": 5.9}, "PBEsol against r²SCAN+rVV10": {"on_each_member's_sign": {"agree": 3, "disagree": 0}, "on_each_pair's_order": {"agree": 3, "disagree": 0}, "mean_difference": 0.467, "mean_absolute_difference_as_percent_of_the_mean_size": 2.9, "mean_absolute_difference_in_changes_between_members_as_percent_of_their_mean_size": 17.6}, "LDA against r²SCAN+rVV10": {"on_each_member's_sign": {"agree": 3, "disagree": 0}, "on_each_pair's_order": {"agree": 3, "disagree": 0}, "mean_difference": -0.4, "mean_absolute_difference_as_percent_of_the_mean_size": 2.4, "mean_absolute_difference_in_changes_between_members_as_percent_of_their_mean_size": 23.5}}}]}